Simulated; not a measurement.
{"formula": "Mg5BiSb2", "space_group": "Immm", "property": "optical response and colour of a metal", "method": {"name": "r²SCAN+rVV10", "program": "dft", "known_error": "In our tests on 21 metals, its reflectance near 633 nm missed the measured one by 4 percentage points in the median, but by 19 to 28 in copper, TiN and AuAl₂, and in an earlier test by 38 in VN."}, "notes": ["The spectrum is that of independent particles, without local fields or spin–orbit coupling. The free electrons' damping isn't calculated, but taken as 0.1 eV. The transitions between bands are smeared by 0.1 eV, and their lifetimes, which would smooth peaks and dips, are left out.", "A reflectance is a flat surface's at normal incidence, and the colour is that of its mirror reflection in daylight. They and ε are means over polarisations. The film is free-standing and has that mean ε, and the sunlight is AM1.5G. The sphere is far smaller than the wavelength, and a value for a range is a mean over photon energy. The dip is the lowest clear local minimum from 390 to 750 nm, and its place is only rough.", "The lowest plasmon is taken as the first energy at which ε₁ rises through zero with an ε₂ under 2, or under 5 if that zero is sharp. The strongest peak of energy loss can lie far higher. Over 8 eV ε₁ often grazes zero, so the plasmon can be many eV wide, and another zero could have counted. Its energy hasn't been tested against measurement."], "values": {"unscreened_plasma_energy_of_free_electrons_eV": 3.03, "least_unscreened_plasma_energy_over_polarisations_eV": 2.65, "polarisation_of_plasmon_and_onset": "along a", "lowest_plasmon_eV": 13.59, "interband_onset_eV": null, "reflectance_percent": {"450 nm": 43, "550 nm": 43, "633 nm": 46, "650 nm": 46}, "permittivity_at_633_nm": {"ε1": 6.6, "ε2": 16}, "dip_in_reflectance": {"wavelength_nm": 460, "reflectance_percent": 43}, "interband_ε2": {"0.5 eV": 21, "0.75 eV": 13, "1 eV": 13, "1.25 eV": 14, "1.5 eV": 17, "2 eV": 15, "3 eV": 17, "5 eV": 7.6}, "colour_CIELAB": {"L*": 72, "a*": 1, "b*": 0, "C*": 1}, "sunlight_absorbed_by_an_opaque_piece_percent": 53, "daylight_through_a_10_nm_film_percent": 28, "width_of_hyperbolic_range_eV": 0.0, "absorption_of_a_small_sphere_in_water_um2_per_um3": {"400 to 700 nm": 12, "700 to 1350 nm": 5.1}, "mean_interband_ε2_from_800_to_2500_nm": 15}, "structure": {"cell": {"a": 4.236, "b": 6.875, "c": 13.81}, "sites": [["Mg", "2a", 0, 0, 0], ["Mg", "8l", 0, 0.2438, 0.3696], ["Bi", "2d", 0.5, 0, 0.5], ["Sb", "4i", 0, 0, 0.2001]], "relaxed_in": "r²SCAN+rVV10", "starting_structure": "a calculated one from the Alexandria database"}, "ground_state": {"method": "r²SCAN+rVV10", "program": "dft", "energy_above_hull_meV_per_atom": 104, "magnetic_order": "none"}, "notes_on_the_results": {"notes": ["The free electrons' plasma energy is 3.03 eV (3.4 along a, 2.7 along b and 3.0 along c). The plasmon is given for light polarised along a, where the crystal conducts best. That polarisation's ε₁ first rises through zero at 0.98 eV, but with an ε₂ of 16 that is too damped to count as a plasmon. The lowest zero that is sharp, or has little loss, is the plasmon at 13.59 eV.", "Up to 8 eV, the mean ε₂ of the transitions between bands has local peaks of 18 at 1.6 eV and 19 at 3.2 eV. For light polarised along a, the ε₂ of the transitions between bands is already over 1 at 0.3 eV, the lowest energy that is looked at, so no onset is given. A clear window, in which it stays under 1 just above the plasmon, is looked for only where the plasmon lies under 5 eV.", "At 633 nm, depending on the polarisation, it reflects 45% along a, 47% along b and 45% along c, a contrast of 3 points by the unrounded values.", "The absorption of a small sphere of it in water has no strong, clear peak between 0.5 and 5 eV, but rises to 62 μm² per μm³ by 5 eV. The sphere's plasmon needs ε₁ near −3.5 and a small ε₂.", "From 3.31 eV to 3.89 eV, ε₁ is negative for one polarisation and positive for another, and that is the widest of several such stretches. But to count as hyperbolic it has to be larger in size than ε₂ in both, and no such range is 0.05 eV wide. Within that stretch it comes nearest at 3.61 eV, where ε is 4.0 + 17i along a, −4.0 + 17i along b and −1.8 + 21i along c."]}, "run_times": {"this_property": ["r²SCAN+rVV10 single point with independent-particle optics (8 atoms, 320 k-points, 160-point k-mesh for the optics, 105 bands, k·p interpolation between the k-points): 2.0 min on 4 vCPUs (Intel Xeon)."]}}